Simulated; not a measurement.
{"formula": "EuAu3(CN)6·3H2O", "space_group": "P6_3/mcm", "property": "plasma frequency and Fermi velocity", "method": {"name": "r²SCAN+rVV10", "program": "The DFT code and BoltzTraP2 26.3.1", "known_error": "In our tests on 28 metals, its plasma frequencies missed the measured ones by 13% in the median and were mostly too high, most of all in the magnets Fe and FeSn, at 1.7 and 2.6 times the measured."}, "notes": ["BoltzTraP2 interpolated the bands from 177 irreducible k-points. The sums over the Fermi surface are at 300 K, without spin–orbit coupling. The plasma frequency is Drude's, unscreened. All electrons are taken to have one mean free path λ, which isn't calculated. Correlations that make electrons heavier are left out.", "These are the figures of the magnetic order that is given, and can change much with that order.", "The remaining notes are on the crystal's structure and ground state.", "r²SCAN can make the volume of a compound of divalent Eu 5% too small. It also binds trivalent Eu too weakly, by about 0.6 eV for each Eu atom beyond its usual error, in our test against measurement."], "caution": "Some of these results are doubtful; see the notes after them.", "values": {"plasma_frequency_eV": 0.91, "rms_fermi_velocity_1e5_m_per_s": 1.03, "resistivity_times_mean_free_path_1e-16_ohm_m2": 119, "lowest_plasma_frequency_eV": 0.12, "highest_plasma_frequency_eV": 1.11, "resistivity_times_mean_free_path_along_best_axis_1e-16_ohm_m2": 81.7, "resistivity_times_mean_free_path_along_worst_axis_1e-16_ohm_m2": null, "spin_polarisation_of_current_percent": -26}, "structure": {"cell": {"a": 6.277, "c": 19.092}, "sites": [["Eu", "2a", 0, 0, 0.25], ["Au", "6f", 0.5, 0, 0], ["C", "12k", 0.361, 0, 0.0932], ["O", "6g", 0.6173, 0, 0.25], ["N", "12k", 0.2767, 0, 0.1473], ["H", "12k", 0.4755, 0, 0.7093]], "relaxed_in": "r²SCAN+rVV10", "starting_structure": "a measured one from the Crystallography Open Database"}, "ground_state": {"method": "r²SCAN+rVV10", "program": "dft", "energy_above_hull_meV_per_atom": 274, "magnetic_order": "ferromagnetic", "kind_of_order_is_decided_in_this_method": false}, "notes_on_the_results": {"notes": ["The plasma frequency is 1.11 eV in the ab plane and 0.12 along c, with a root mean square of 0.91.", "The resistivity times λ is 81.7 × 10⁻¹⁶ Ω m² in the ab plane and 1300 along c, with a harmonic mean of 119. A product of over 999 isn't given as a value, since it is only rough, and the k-mesh's noise can make it far too low.", "The mean plasma frequency is 0.55 eV for the majority spin and 0.72 eV for the minority spin, which add in squares. In these sums the two spins have 0.34 and 0.05 states per eV and atom, with root-mean-square velocities of 0.67 and 2.40 × 10⁵ m/s. With one relaxation time, the current's spin polarisation is 26%, in favour of the minority spin.", "A plasma frequency under 0.2 eV may be mostly the k-mesh's noise.", "r²SCAN+rVV10 puts europium's filled 4f states too high, so the real crystal may be a semiconductor, with no Fermi surface.", "The remaining notes are on the crystal's structure and ground state.", "Its volume ends 7% smaller than in the measured structure from which it began.", "Its Eu has a moment of about 6 μB, which marks it as trivalent, or nearly so. The real trivalent ion has no moment in its ground state, since its orbital moment, which is left out here, cancels its spin. r²SCAN+rVV10 also puts its one empty majority-spin 4f level at or just above the Fermi level, which closes any real gap or makes it far too narrow.", "The magnetic order is undecided, since the lowest states are too close to rank with confidence.", "A distortion to a lower symmetry shifts atoms by up to 0.02 Å, which is averaged out in the structure that is given.", "The ground state's Fermi level lies about 0.2 eV below a gap of about 1.7 eV, with 2 holes between them for every 50 atoms. A functional without exact exchange, or a high symmetry, can spread out a carrier that the real crystal traps. r²SCAN puts europium's filled 4f states too high, which often closes a gap, and then makes its magnetic order unreliable. In that functional the crystal's electrons nearly fill whole bands, so the real one may well be a semiconductor.", "r²SCAN+rVV10 can choose the wrong magnetic order in a metal."]}, "run_times": {"this_property": ["r²SCAN+rVV10 single point with band energies, 7 runs (50 atoms, 160 k-points, spin-polarised): from 88 s (bands at 32 k-points) to 3.3 min (bands at 160 k-points) on 16 vCPUs (AMD EPYC), summing to 19 min.", "BoltzTraP2, band interpolation and Boltzmann transport, 3 runs (50 atoms, 10 bands): from 2 s (32 irreducible k-points) to 5 s (177 irreducible k-points) on 4 vCPUs (AMD EPYC), summing to 10 s.", "Together these used 5.0 vCPU-hours."]}}